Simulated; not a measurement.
{"formula": "K2Zn2CrSe4", "space_group": "C2/m", "property": "magnetic ground state among collinear orders", "method": {"name": "r²SCAN+rVV10", "program": "dft", "known_error": "On insulators without a U in our tests, it told rightly whether a magnet has a net moment or is an antiferromagnet in 124 of 135, missed measured ordered moments by 0.4 μB on average, and gave an order to 9 of 22 that really have none. Its competing phases and elements may have used any of our builds. Put on one zero, their energies agreed within 0.13 meV per atom in nine of ten, but about one magnetic run in fifty ended in another state."}, "notes": ["The moments are spins alone, and a site's is that within a sphere whose radius is about 0.4 of its atom's shortest bond.", "A label such as Se2 counts that element's sites, in the structure's order.", "Without a U, the gap in r²SCAN+rVV10 of a compound with moments on an open d shell can be several times too narrow."], "caution": "Some of these results are doubtful; see the notes after them.", "structure": {"cell": {"a": 15.947, "b": 3.881, "c": 7.435, "beta": 107.64}, "sites": [["K", "4i", 0.1227, 0, 0.5377], ["Zn", "4i", 0.3283, 0, 0.0101], ["Cr", "2a", 0, 0, 0], ["Se", "4i", 0.2172, 0, 0.1988], ["Se", "4i", 0.4789, 0, 0.2151]], "relaxed_in": "r²SCAN+rVV10", "starting_structure": "a calculated one from the Alexandria database"}, "values": {"magnetic_order": "antiferromagnetic", "kind_of_order_is_decided_in_this_method": true, "net_moment_μB_per_formula_unit": 0.0, "site_moments_μB": {"Cr": [3.58, -3.58], "Se2": [0.06, -0.06]}, "list_of_orders": [{"order": "the ground state's order (spins opposed in none of the Cr–Cr pairs at 3.88 Å, all at 7.43 Å and all at 8.21 Å)", "energy_meV_per_magnetic_atom": -3.6}, {"order": "spins opposed in none of the Cr–Cr pairs at 3.88 Å, none at 7.43 Å and all at 8.21 Å", "energy_meV_per_magnetic_atom": -3.3}, {"order": "spins opposed in none of the Cr–Cr pairs at 3.88 Å, all at 7.43 Å and none at 8.21 Å", "energy_meV_per_magnetic_atom": -0.4}, {"order": "parallel spins", "energy_meV_per_magnetic_atom": 0}, {"order": "spins opposed in all of the Cr–Cr pairs at 3.88 Å, all at 7.43 Å and half at 8.21 Å", "energy_meV_per_magnetic_atom": 12.7}]}, "ground_state": {"method": "r²SCAN+rVV10", "program": "dft", "energy_above_hull_meV_per_atom": 8}, "notes_on_the_results": {"notes": ["By their coarse meshes of k-points, the list's energies can be several meV off.", "Spins are parallel out to 3.88 Å, and opposed in all of the Cr–Cr pairs at 7.43 Å and in none at 7.76 Å.", "This is the lowest state found from six collinear starts. The list's distances and energies, per Cr, are from rougher runs with fewer k-points, on the structure relaxed from parallel spins. With the full k-points, and relaxed only where that promised a gain, this state lies 3.6 meV per Cr below parallel spins. Relaxing this order promised next to no gain, so its structure is the one to which the parallel start relaxed. The list leaves out further states, from +13.7 up."]}}